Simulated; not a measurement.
{"formula": "Ca9O2F14", "space_group": "P-3", "property": "dielectric response", "method": {"name": "r²SCAN perturbation theory, at 0 K", "program": "dft", "known_error": "In our tests against measurements, in r²SCAN, electronic permittivities of main-group and closed-shell compounds were typically 4% too high (65 crystals), and static ones under 20 were 4% off (85, mostly measured at room temperature)."}, "notes": ["The indices and the reflectance, at normal incidence, hold well below the gap and above the vibrations, and the polarisability is by Clausius and Mossotti's relation. A single permittivity is a mean over directions, and the single index and the reflectance follow from the mean electronic permittivity. The principal indices are listed lowest first, and the birefringence is their spread.", "Tensors have x along a and y in the plane of a and b, and a Born tensor is that of the atom at its site's listed position, with a row for each direction of the field. An element's sites are numbered in the structure's order.", "The listed frequencies are harmonic, at Γ and transverse, with each degenerate set given once. Stability away from Γ wasn't calculated.", "The remaining notes are on the crystal's structure and ground state.", "The gap of a halide in r²SCAN is typically 25 to 35% too narrow, by our tests."], "structure": {"cell": {"a": 6.71, "c": 9.316}, "sites": [["Ca", "1a", 0, 0, 0], ["Ca", "2d", "1/3", "2/3", 0.0259], ["Ca", "6g", 0.0464, 0.3489, 0.3385], ["O", "2d", "1/3", "2/3", 0.2572], ["F", "2c", 0, 0, 0.2553], ["F", "6g", 0.043, 0.6878, 0.9088], ["F", "6g", 0.0613, 0.3761, 0.5901]], "relaxed_in": "r²SCAN", "starting_structure": "a calculated one from the Alexandria database"}, "values": {"static_permittivity": 7.45, "electronic_permittivity": 2.28, "ionic_permittivity": 5.18, "refractive_index": 1.51, "principal_refractive_indices": [1.505, 1.505, 1.514], "birefringence": 0.009, "reflectance_below_the_gap": 0.041, "electronic_polarisability_Å3_per_formula_unit": 25.9, "static_permittivity_tensor": [[7.83, 0, 0], [0, 7.83, 0], [0, 0, 6.69]], "electronic_permittivity_tensor": [[2.27, 0, 0], [0, 2.27, 0], [0, 0, 2.29]], "born_charges_e": [{"site": "Ca1", "mean": 2.34, "tensor": [[2.34, 0.02, 0], [-0.02, 2.34, 0], [0, 0, 2.35]]}, {"site": "Ca2", "mean": 2.24, "tensor": [[2.17, -0.01, 0], [0.01, 2.17, 0], [0, 0, 2.38]]}, {"site": "Ca3", "mean": 2.29, "tensor": [[2.09, 0.14, -0.14], [0.15, 2.53, -0.1], [-0.14, -0.11, 2.26]]}, {"site": "O", "mean": -2.04, "tensor": [[-2.02, 0, 0], [0, -2.02, 0], [0, 0, -2.1]]}, {"site": "F1", "mean": -1.18, "tensor": [[-1.19, -0.03, 0], [0.03, -1.19, 0], [0, 0, -1.15]]}, {"site": "F2", "mean": -1.17, "tensor": [[-1.18, 0, -0.16], [0.01, -1.13, -0.09], [-0.2, -0.08, -1.19]]}, {"site": "F3", "mean": -1.19, "tensor": [[-1.37, 0.09, 0.06], [0.06, -1.03, 0.05], [0.04, 0.03, -1.17]]}], "infrared_active_frequencies_cm-1": [105, 142, 148, 163, 165, 191, 192, 209, 224, 227, 243, 245, 271, 275, 282, 301, 302, 318, 326, 336, 348, 426, 489, 497], "permittivity_that_each_adds": [0.15, 0.92, 0.01, 0.07, 0.0, 0.17, 0.04, 0.03, 0.31, 0.24, 0.59, 0.3, 0.23, 0.51, 0.26, 0.15, 0.21, 0.16, 0.18, 0.02, 0.32, 0.0, 0.2, 0.11], "other_optical_frequencies_cm-1": [111, 152, 165, 168, 170, 181, 189, 204, 219, 237, 238, 262, 272, 279, 281, 303, 332, 338, 338, 357, 367, 372, 488, 535], "highest_polar_longitudinal_frequency_cm-1": 569}, "ground_state": {"method": "r²SCAN", "program": "dft", "energy_above_hull_meV_per_atom": 44, "magnetic_order": "none"}, "notes_on_the_results": {"notes": ["Of the 5.18 that the ions add to the mean permittivity, 0.92 comes from the vibration at 142 cm⁻¹ (kinetic energy 71% F and 28% Ca), 0.59 from that at 243 cm⁻¹ (74% F and 21% Ca) and 0.51 from that at 275 cm⁻¹ (59% Ca and 39% F). The lowest vibration that adds 0.1 or more is at 105 cm⁻¹ (57% Ca and 43% F), and adds 0.15. The polar vibrations' mean frequency, weighted by what each adds and taken over inverse squares, is 208 cm⁻¹.", "The lowest optical vibration's kinetic energy is 57% Ca and 43% F, and the highest one's 74% O and 21% Ca.", "The structure's symmetry forbids piezoelectricity."]}, "run_times": {"this_property": ["r²SCAN DFPT Γ-point phonons, permittivity and Born charges with their ground state (25 atoms, 24 k-points, further k-points of its own for the field's response): 62 s on 16 vCPUs (Intel Xeon)."]}}